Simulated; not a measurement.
{"molecule": "RhI(CO)2", "what": "The cross section and rate for the ionisation of dicarbonyliodorhodium by electrons, with its polarisability, in the gas", "formula": "C2IO2Rh", "ligands": {"CO": "carbonyl"}, "about": "Each species is calculated as one molecule in vacuum, in its lowest form found. Molecules are chosen to fill series, and some have never been made.", "series": ["The ions of MI(CO)2, in the gas", "The ions of Rh(CO)2X, in the gas", "The ions of RhI(CO)ₙ, in the gas"], "method": {"structure": "The lowest form found of the neutral, a singlet, from starts that the learned potential OrbMol-v2 proposed. It was relaxed in ωB97X-D3(BJ), in PySCF.", "cross_section": "The binary-encounter-Bethe (BEB) model of Kim and Rudd (Phys. Rev. A 50, 3954), a formula with no fitted constant, on the binding and kinetic energies of Hartree–Fock orbitals from PySCF 2.15.1. Those are in def2-TZVP. The level with the largest share (92%) of the orbital that ωB97X-D3(BJ)'s ion lacks is moved to ωB97M-V's vertical ionisation energy, as is any that lies above that, and the others keep Hartree–Fock's energies, which are often too deep. The rates depend strongly on those levels, so they're rougher than the peak. It's the total over all the ions that a collision gives, but leaves out excitation followed by autoionisation. Orbitals of like energies are listed together. Atoms beyond Ne have that basis uncontracted, and SBKJC core potentials, after Huo and Kim (Chem. Phys. Lett. 319, 576). Ionisation from those cores is left out.", "on_G₀W₀'s_levels": "The same sum, on ωB97X-D3(BJ)'s orbitals in that basis, with their binding energies from PySCF's G₀W₀ (density-fitted, by analytic continuation), and with no level moved. Each estimates a band of the photoelectron spectrum, without spin–orbit coupling, though beyond about 20 eV a real band often breaks up into satellites. Levels that DFT puts deeper than 40 eV only keep DFT's energies, and are marked so. A level's make-up is Löwdin's, in the free atoms' orbitals.", "dipole_and_polarisability": "ωB97M-V without its VV10 term, in PySCF, with all electrons in x2c-TZVPPall and diffuse functions. The polarisability is the electronic part alone, from the dipole in small static fields."}, "checks_against_measurements": ["On 1 measured peak cross section of a transition metal's compound, BEB on Hartree–Fock's levels is off by 0.30 Å² (2.0%), but that is too few to judge. BEB on G₀W₀'s levels is off by 9.7%.", "The rates, and the cross sections away from the peak, aren't checked.", "On 23 measured first photoelectron bands of transition metals' compounds (mostly closed shells), G₀W₀ is off by a mean of 0.25 eV (2.6%) and at most 0.7 eV, which passes the limit of 5% that was set beforehand. Their deeper levels aren't checked.", "On 16 measured polarisabilities (of hydrides, halides, three metallocenes and OsO4), ωB97M-V is off by a mean of 0.31 Å³ (3.6%), which passes the limit of 6% that was set beforehand, as do its trends. It had no case like this one, so this counts as unchecked."], "vertical_ionisation_energy_eV": {"ωB97M-V": 8.76, "PBE0-D3(BJ)": 8.81, "r²SCAN-D4": 8.81, "B2GP-PLYP-D3(BJ)": 8.89, "CCSD(T)": 8.82}, "Hartree–Fock_orbitals_[binding_eV,kinetic_eV,electrons]": [[9.2, 18.7, 2, "moved to the ionisation energy"], [9.3, 16.8, 2], [10.6, 27.7, 2], [11.5, 58.8, 2], [12.7, 68.3, 4], [13.9, 67.5, 2], [18.3, 53.8, 4], [18.9, 53.0, 6], [19.6, 51.8, 2], [22.8, 64.8, 2], [23.0, 47.9, 2], [23.6, 36.1, 2], [42.2, 78.0, 4], [65.7, 64.7, 6], [103.1, 43.2, 2], [310.9, 436.2, 4], [563.2, 794.4, 4]], "BEB_cross_section_Å²": {"10 eV": 0.461, "12 eV": 1.6, "15 eV": 3.58, "20 eV": 6.38, "30 eV": 10.7, "50 eV": 14.1, "70 eV": 14.8, "100 eV": 14.5, "200 eV": 11.7, "500 eV": 7.06, "1000 eV": 4.33}, "its_peak": {"eV": 75, "Å²": 14.8}, "BEB_rate_coefficient_for_Maxwellian_electrons_m³_per_s": {"kT = 2 eV": {"value": 7.5e-16, "with_the_methods'_highest_and_lowest_ionisation_energies": [7.2e-16, 7.5e-16]}, "kT = 3 eV": {"value": 4.9e-15, "with_the_methods'_highest_and_lowest_ionisation_energies": [4.7e-15, 4.9e-15]}, "kT = 5 eV": {"value": 2.6e-14, "with_the_methods'_highest_and_lowest_ionisation_energies": [2.5e-14, 2.6e-14]}, "kT = 10 eV": {"value": 1.1e-13, "with_the_methods'_highest_and_lowest_ionisation_energies": [1.1e-13, 1.1e-13]}}, "on_G₀W₀'s_levels": {"G₀W₀_levels_[binding_eV,kinetic_eV,electrons,make-up]": [[8.9, 25.3, 2, "81% I 5p"], [9.1, 21.8, 2, "84% I 5p"], [9.3, 58.7, 2, "71% Rh 4d"], [10.5, 71.0, 2, "86% Rh 4d"], [10.6, 28.3, 2, "68% I 5p"], [10.8, 58.1, 2, "74% Rh 4d"], [11.8, 63.8, 2, "72% Rh 4d"], [16.7, 54.5, 6, "56% O 2p, 27% C 2p"], [16.9, 53.1, 2, "63% O 2p, 31% C 2p"], [16.9, 59.8, 2, "32% O 2p, 24% Rh 4d"], [17.2, 52.7, 2, "49% O 2p, 32% C 2p"], [19.8, 66.1, 4, "40% O 2p, 24% C 2s"], [20.5, 12.8, 2, "86% I 5s"], [35.8, 79.1, 4, "57% O 2s"], [57.0, 65.5, 2, "100% Rh 4p", "DFT's"], [58.4, 65.0, 4, "98% Rh 4p", "DFT's"], [91.2, 43.8, 2, "96% Rh 4s", "DFT's"], [284.2, 435.4, 4, "99% C 1s", "DFT's"], [526.2, 793.7, 4, "100% O 1s", "DFT's"]], "BEB_cross_section_Å²": {"10 eV": 0.476, "12 eV": 1.89, "15 eV": 4.2, "20 eV": 7.56, "30 eV": 12.6, "50 eV": 16.4, "70 eV": 17.2, "100 eV": 16.7, "200 eV": 13.5, "500 eV": 8.05, "1000 eV": 4.92}, "its_peak": {"eV": 74, "Å²": 17.2}, "BEB_rate_coefficient_for_Maxwellian_electrons_m³_per_s": {"kT = 2 eV": 8.6e-16, "kT = 3 eV": 5.7e-15, "kT = 5 eV": 3e-14, "kT = 10 eV": 1.3e-13}, "agreement": "Its first level, at 8.89 eV, is 1% below ωB97M-V's vertical ionisation energy without its spin–orbit shift. Its peak is 16% above that on Hartree–Fock's levels, and its rate at kT = 3 eV is 17% above theirs."}, "in_ωB97M-V": {"dipole_moment_D": 2.97, "mean_polarisability_Å³": 15.5}, "atoms_in_ωB97X-D3(BJ)_Å": "Rh 0.000 0.000 0.000; I 0.499 -2.301 -0.935; C -0.294 1.778 0.569; O -0.480 2.836 0.931; C -0.847 -0.633 1.460; O -1.377 -1.046 2.375", "run_times": ["ωB97X-D3(BJ) relaxations of a neutral species, with its vibrations, and its single points in four functionals and with spin–orbit coupling, and its ions at that structure, its Hartree–Fock orbitals and its dipole in small fields, in PySCF (6 atoms): 992 s on 8 vCPUs (AMD EPYC).", "ωB97X-D3(BJ) single points of a neutral and its cation, with the neutral's Hartree–Fock orbitals and G0W0 levels, in PySCF (6 atoms): 53 s on 4 vCPUs (AMD EPYC)."]}